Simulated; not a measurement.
{"formula": "Mn2AlB2", "space_group": "Cmmm", "property": "vacancy", "of": {"defect": "B vacancy", "charge": 0}, "method": {"name": "r²SCAN supercell, relaxed in a fixed cell", "program": "dft", "known_error": "In 25 pure metals the vacancy's energy was 0.3 eV from the measured one on average and up to 1.1 eV off; no alloy or metallic compound was checked, and of magnetic compounds only two oxides, whose O vacancies were 0.3 and 0.9 eV too high."}, "notes": ["It is in an antiferromagnetic supercell of 100 atoms that repeats every 10.9 Å.", "In the compound the chemical potential of B is at most its element's, and wherever it is lower, the vacancy costs less by as much.", "The remaining notes are on the crystal's structure and ground state.", "r²SCAN can give a metal moments that are too large, or that the real one lacks, and can choose the wrong order."], "structure": {"cell": {"a": 2.965, "b": 11.079, "c": 2.921}, "sites": [["Mn", "4i", 0, 0.1442, 0], ["Al", "2c", 0.5, 0, 0.5], ["B", "4j", 0, 0.2924, 0.5]], "relaxed_in": "r²SCAN", "starting_structure": "a measured one from the Crystallography Open Database"}, "values": {"formation_energy_with_its_atom_put_in_its_element_eV": 1.83, "the_same_with_no_atom_moved_eV": 1.92, "element_as": "α-rhombohedral B (space group R-3m)", "change_of_net_moment_muB": 0.0}, "ground_state": {"method": "r²SCAN", "program": "dft", "energy_above_hull_meV_per_atom": 0, "magnetic_order": "antiferromagnetic"}, "notes_on_the_results": {"notes": ["Relaxing moves the nearest atoms: 2 B by 0.02 Å outwards on average.", "A learned potential (PET-OMat) gave DFT its first guess, and found no other low minimum by pushing the atoms around this vacancy."]}, "run_times": {"this_property": ["The learned potential PET-OMat, relaxations of a supercell with a vacancy (99 atoms, 1 defect position): 45 s on 16 vCPUs (AMD EPYC).", "r²SCAN relaxation in a fixed cell, 2 runs (16 k-points, spin-polarised): 1.9 min (100 atoms, 4 steps) and 2.2 min (99 atoms, 6 steps) on 16 vCPUs (AMD EPYC).", "r²SCAN single point, 3 runs (spin-polarised): from 54 s (10 atoms, 1,440 k-points) to 7.4 min (99 atoms, 144 k-points) on 16 vCPUs (AMD EPYC), summing to 9.6 min.", "r²SCAN single point (10 atoms, 160 k-points, spin-polarised): 7 s on 4 vCPUs (AMD EPYC).", "Together these used 3.9 vCPU-hours.", "Its runs, timed or not, include those on the perfect crystal, but not any shared ones behind its element's energy."]}}